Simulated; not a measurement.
{"formula": "NaNdGa4S8", "space_group": "Fddd", "property": "Bader charges", "method": {"name": "r²SCAN, with Bader's analysis of the density", "program": "our DFT code", "known_error": "In our tests on ten compounds of lanthanides with 4f in the core, our DFT code's charge on the lanthanide was 0.03 to 0.08 e higher than VASP's, and no other element's differed by more."}, "notes": ["A Bader charge is not an oxidation state: in a salt it's usually smaller, and in an alloy it also counts how the atoms share the space.", "Our own script averages the atoms' charges, and gives any maximum of the density on a bond between two like atoms of a non-metal or metalloid to those atoms.", "The remaining notes are on the crystal's structure and ground state.", "Nd is calculated as trivalent, with its 4f electrons held in the core, so their moment and levels are left out. Its PAW file is pslibrary's, regenerated with an added f projector that was set by agreement with VASP.", "The gap in r²SCAN is usually too narrow, but the 4f levels that are left out, above all Pr's and Tb's, can really lie inside a wide gap, and make the real one narrower still."], "structure": {"origin_choice": 2, "cell": {"a": 12.186, "b": 20.318, "c": 20.252}, "sites": [["Na", "16f", 0.125, 0.3716, 0.125], ["Nd", "8a", 0.125, 0.125, 0.125], ["Nd", "8b", 0.125, 0.125, 0.625], ["Ga", "32h", 0.086, 0.2505, 0.3046], ["Ga", "32h", 0.1245, 0.2526, 0.7611], ["S", "32h", 0.0025, 0.2539, 0.4062], ["S", "32h", 0.0039, 0.0846, 0.0022], ["S", "32h", 0.0053, 0.0842, 0.5027], ["S", "32h", 0.0154, -0.0001, 0.669]], "relaxed_in": "r²SCAN", "starting_structure": "a measured one from the Crystallography Open Database"}, "values": {"mean_charges_e": {"Na": 0.89, "Nd": 2.03, "Ga": 1.32, "S": -1.03}, "mean_basin_volumes_Å3": {"Na": 10.2, "Nd": 19.5, "Ga": 12.2, "S": 29.0}}, "ground_state": {"method": "r²SCAN", "program": "our DFT code", "energy_above_hull_meV_per_atom": 0, "magnetic_order_without_4f_moments": "none"}, "run_times": {"this_property": ["Our DFT code, r²SCAN single point with Bader charges (56 atoms, 32 k-points): 52 s on 16 vCPUs (AMD EPYC)."]}}